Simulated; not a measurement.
{"formula": "GaSb", "space_group": "F-43m", "property": "the optical frequencies, with the atoms that move in each", "method": {"name": "lattice dynamics at Γ, starting from the crystal as relaxed in optB88-vdW", "program": "VASP 6.6.1", "run_in": "optB88-vdW", "as_run": ["VASP calculated the vibrations at Γ from displacements in optB88-vdW, for the relaxed crystal."], "in_general": "The harmonic frequencies at the zone centre of the primitive cell are calculated in the ground state's own method and magnetic order, for a metal or an insulator. They leave out the longitudinal shift, anharmonicity and the rest of the zone, so they can't show that a crystal is stable. Against 15 or more crystals' measurements, r²SCAN's and HSE06's highest frequency was typically 2 or 3% off, more if soft. Our DFT code gives the force constants, or VASP the forces on displaced atoms, from which our own scripts take them. The scripts impose the crystal's symmetry and the acoustic sum rule, and find the modes."}, "notes": ["VASP calculated the vibrations at Γ from displacements in optB88-vdW, for the relaxed crystal."], "structure": {"cell": {"a": 6.203}, "sites": [["Ga", "4a", 0, 0, 0], ["Sb", "4c", 0.25, 0.25, 0.25]], "relaxed_in": "optB88-vdW", "starting_structure": "a calculated one from the Materials Project"}, "values": {"lowest_optical_vibration_at_Γ_in_cm⁻¹": 210, "highest_vibration_at_Γ_without_the_longitudinal_shift_in_cm⁻¹": 210}, "notes_on_the_results": {"notes": ["Optical vibrations at Γ in cm⁻¹: 210 (×3). Its kinetic energy is 64% Ga and 36% Sb.", "Each element's frequency in cm⁻¹, if one of its atoms moved in every primitive cell, all in step, with the other atoms held, as a root mean square over sites and directions: Ga 167 and Sb 127. The root mean square of all the frequencies at Γ, with the three acoustic ones as zero, is 148 cm⁻¹."]}, "run_times": {"this_calculation": ["VASP, optB88-vdW forces in one displaced cell for Γ phonons, 2 runs (2 atoms, 15×15×15 k-mesh): 2.1 to 2.6 min each on 16 vCPUs."]}}